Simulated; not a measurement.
{"material": "Cmcm CaAg(010) on Fm-3m Pb(111)", "family": "joints between two conductors", "design": {"substrate": "Pb", "film": "CaAg", "fit": 1}, "method": "One abrupt interface between two stoichiometric slabs in vacuum, at 0 K, with the film strained to the substrate. Each crystal was relaxed beforehand in r²SCAN+rVV10 in VASP. The learned potential PET-MAD ranked its faces and endings, and with D3 chose the arrangement, and but for a ferromagnet set the film's thinning and inner displacements and each slab's far face, which DFT holds as they are. r²SCAN+rVV10 in our DFT code (PAW, 480 eV, dipole correction) relaxed up to 6 Å on each side of the interface, and the same atoms of each slab alone, for up to three pairs of endings. The values are those of the pair with the highest work of separation less what its two cuts cost in the potential.", "check_against_measurements": {"summary": "The works were compared with published values for 30 pairs. The 6 pairs of solid elements, whose values rest on estimated surface energies, were 0.27 J/m² off (root mean square), but the 24 of a metal on a carbide, nitride or boride, mostly measured as liquid drops and then raised by 28% (the median by which the solid metals' calculated surface energies exceed their liquids' measured surface tensions), were 1.3 J/m² too high on average, and their differences hardly beat predicting none (1.15 against 1.26 J/m²). The work functions of 41 faces, nearly all of elements, were 0.31 eV off, and 0.11 eV too low on average. Works between other compounds, and the distance, are unchecked. About a fifth of the library was added after this comparison: most of its magnets, ordered alloys and semimetals, every crystal of over 24 atoms, and those with Pr, Nd or a noble gas.", "properties": {"work of separation": {"bar": "missed, with an error in a change of 1.18 J/m², against a bar of 0.45 and 1.44 for predicting no change", "least_change_taken_as_resolved": "1.45 J/m²"}, "contact potential": {"bar": "missed, with an error in a change of 0.41 eV, against a bar of 0.30 and 0.82 for predicting no change", "least_change_taken_as_resolved": "0.45 eV"}}}, "warnings": ["Nothing tests whether the two crystals would react, or whether this interface could be grown. Other faces, endings or oxygen contents can give very different values."], "caution": "Some of these results are doubtful; see the notes after them.", "substrate": {"formula": "Pb", "space_group": "Fm-3m", "lattice_lengths_A": [4.963, 4.963, 4.963], "face": "(111)", "cells_in_the_ending": 1, "outer_planes_before_relaxing": "Pb, Pb at 2.9 Å", "bare_work_function_eV": 3.64}, "film": {"formula": "CaAg", "space_group": "Cmcm", "lattice_lengths_A": [3.979, 11.276, 4.695], "face": "(010)", "cells_in_the_ending": 1, "outer_planes_before_relaxing": "Ca, Ag at 0.8 Å, Ag at 2.4 Å", "bare_work_function_eV": 2.8}, "fit": "4 cells of CaAg(010) on 7 of Pb(111), with [201] along [2-31], in 74.6 Å² and 83 atoms; the film is strained by +1.0% and −1.1% in the plane and +0.3% along its normal", "values": {"work_of_separation_J_per_m2": 1.19, "shortest_distance_across_A": 2.91, "contact_potential_eV": -0.83}, "standard_errors": {}, "definitions": {"work_of_separation_J_per_m2": "The energy to part the interface into two relaxed slabs, with the film still strained.", "shortest_distance_across_A": "The shortest distance between an atom of the substrate and one of the film.", "contact_potential_eV": "The film's work function less the substrate's, on the bare faces that join."}, "search": ["the learned potential PET-MAD, with D3's dispersion, relaxed 32 placings, and has a work of separation of 1.22 J/m² for this one", "CaAg ends, before relaxing and in one cell of its face, in Ca, Ag at 0.8 Å, Ag at 2.4 Å"], "other_endings": [], "bonding": "shortest distance across 2.91 Å (Ag–Pb, the film's atom first); contacts within 1.17 times their covalent radii and 0.7 Å of both atoms' shortest: Ag–Pb 5.4 per nm² at 2.91–3.05 Å, Ca–Pb 13.4 per nm² at 3.24–3.62 Å", "structure": {"cell_A": [[-1.755, 9.117, 0.0], [-7.018, -6.078, 0.0], [0.0, 0.0, 43.2]], "symbols": "Pb Pb Pb Pb Pb Pb Pb Pb Pb Pb Pb Pb Pb Pb Pb Pb Pb Pb Pb Pb Pb Pb Pb Pb Pb Pb Pb Pb Pb Pb Pb Pb Pb Pb Pb Ca Ag Ag Ca Ca Ag Ag Ca Ca Ag Ag Ca Ca Ag Ag Ca Ca Ag Ag Ca Ca Ag Ag Ca Ca Ag Ag Ca Ca Ag Ag Ca Ca Ag Ag Ca Ca Ag Ag Ca Ca Ag Ag Ca Ca Ag Ag Ca", "substrate_atoms": 35, "positions_from_the_learned_potential_A": [[-5.25, -1.01, 7.24], [-5.26, -3.04, 10.0], [-3.51, -2.03, 12.92], [-5.14, -1.17, 15.67], [-6.15, -3.17, 19.45], [-7.01, 2.03, 7.24], [-7.02, 0.0, 10.0], [-5.26, 1.01, 12.92], [-6.94, 2.13, 15.71], [-6.61, -0.07, 18.23], [-3.5, 2.03, 7.24], [-3.51, 0.0, 10.0], [-1.75, 1.01, 12.92], [-3.61, 2.05, 15.63], [-3.14, -0.3, 19.35], [-5.25, 5.07, 7.24], [-5.26, 3.04, 10.0], [-3.51, 4.05, 12.92], [-5.21, 5.38, 17.55], [-5.44, 2.7, 19.46], [-7.01, -4.05, 7.24], [-7.02, -6.08, 10.0], [-7.02, 4.05, 12.92], [-6.97, -3.97, 15.74], [-8.75, 2.98, 18.28], [-1.74, 5.07, 7.24], [-1.75, 3.04, 10.0], [-7.02, -2.03, 12.92], [-1.91, 5.16, 15.79], [-2.16, 2.85, 18.29], [-1.74, -1.01, 7.24], [-3.51, 6.08, 10.0], [-1.75, 7.09, 12.92], [-1.85, -1.0, 15.76], [-2.53, 6.0, 19.46], [-6.91, 4.32, 35.96], [-4.71, -1.75, 35.18], [-6.47, -3.27, 33.56], [-5.16, 5.84, 32.79], [-6.47, -3.28, 30.39], [-5.16, 5.84, 29.61], [-7.79, -1.76, 27.95], [-4.72, -1.76, 27.18], [-6.92, 4.32, 24.77], [-4.7, -1.76, 24.0], [-6.46, -3.27, 22.38], [-6.04, -0.24, 21.49], [-3.4, 7.36, 35.96], [-1.2, 1.28, 35.18], [-2.96, -0.24, 33.56], [-8.66, 2.8, 32.79], [-2.96, -0.24, 30.39], [-8.66, 2.8, 29.61], [-4.28, 1.28, 27.95], [-1.21, 1.28, 27.18], [-3.41, 7.37, 24.77], [-1.21, 1.28, 23.99], [-2.96, -0.25, 22.33], [-2.5, 2.8, 21.52], [-4.27, 1.28, 35.96], [-3.84, 4.32, 35.18], [-5.59, 2.8, 33.56], [-2.52, 2.8, 32.79], [-5.59, 2.8, 30.39], [-2.52, 2.8, 29.61], [-6.91, 4.32, 27.95], [-3.84, 4.32, 27.18], [-4.28, 1.28, 24.76], [-3.86, 4.33, 24.0], [-5.59, 2.8, 22.38], [-5.19, 5.81, 21.41], [-7.78, -1.76, 35.96], [-7.34, 1.28, 35.18], [-2.08, 5.84, 33.56], [-6.03, -0.24, 32.79], [-2.08, 5.84, 30.39], [-6.03, -0.24, 29.61], [-3.4, 7.36, 27.95], [-7.35, 1.28, 27.18], [-7.79, -1.76, 24.77], [-7.36, 1.28, 24.0], [-2.12, 5.86, 22.38], [-8.65, 2.81, 21.5]], "relaxed_positions_A": [[-5.25, -1.01, 7.24], [-5.26, -3.04, 10.0], [-3.51, -2.03, 12.92], [-5.11, -1.13, 15.77], [-6.07, -3.11, 19.31], [-7.01, 2.03, 7.24], [-7.02, 0.0, 10.0], [-5.26, 1.01, 12.92], [-6.94, 2.19, 15.69], [-6.75, 0.09, 18.27], [-3.5, 2.03, 7.24], [-3.51, 0.0, 10.0], [-1.75, 1.01, 12.92], [-3.71, 2.08, 15.6], [-3.2, -0.37, 19.34], [-5.25, 5.07, 7.24], [-5.26, 3.04, 10.0], [-3.51, 4.05, 12.92], [-5.23, 5.22, 17.33], [-5.45, 2.76, 19.49], [-7.01, -4.05, 7.24], [-7.02, -6.08, 10.0], [-7.02, 4.05, 12.92], [-6.73, -3.92, 15.81], [-8.92, 3.06, 18.23], [-1.74, 5.07, 7.24], [-1.75, 3.04, 10.0], [-7.02, -2.03, 12.92], [-1.91, 5.13, 15.8], [-2.25, 2.8, 18.27], [-1.74, -1.01, 7.24], [-3.51, 6.08, 10.0], [-1.75, 7.09, 12.92], [-1.88, -1.09, 15.69], [-2.6, 5.92, 19.48], [-6.9, 4.29, 36.01], [-4.7, -1.78, 35.24], [-6.46, -3.3, 33.61], [-5.14, 5.81, 32.85], [-6.46, -3.31, 30.44], [-5.14, 5.81, 29.67], [-7.78, -1.79, 28.01], [-4.71, -1.79, 27.24], [-6.91, 4.29, 24.79], [-4.69, -1.8, 23.97], [-6.45, -3.31, 22.33], [-6.04, -0.26, 21.49], [-3.39, 7.33, 36.01], [-1.19, 1.26, 35.24], [-2.95, -0.26, 33.61], [-8.65, 2.77, 32.85], [-2.95, -0.27, 30.44], [-8.65, 2.77, 29.67], [-4.27, 1.25, 28.01], [-1.2, 1.25, 27.24], [-3.4, 7.33, 24.79], [-1.19, 1.24, 23.96], [-2.94, -0.28, 22.31], [-2.49, 2.77, 21.5], [-4.26, 1.25, 36.01], [-3.82, 4.29, 35.24], [-5.58, 2.77, 33.61], [-2.51, 2.77, 32.85], [-5.58, 2.77, 30.44], [-2.51, 2.77, 29.67], [-6.9, 4.29, 28.01], [-3.83, 4.29, 27.24], [-4.26, 1.25, 24.79], [-3.84, 4.3, 24.0], [-5.59, 2.77, 22.4], [-5.2, 5.78, 21.4], [-7.77, -1.79, 36.01], [-7.33, 1.26, 35.24], [-2.07, 5.81, 33.61], [-6.02, -0.27, 32.85], [-2.07, 5.81, 30.44], [-6.02, -0.27, 29.67], [-3.39, 7.33, 28.01], [-7.34, 1.25, 27.24], [-7.77, -1.79, 24.78], [-7.35, 1.26, 23.99], [-2.1, 5.82, 22.38], [-8.62, 2.76, 21.45]], "largest_force_eV_per_A": 0.041}, "notes_on_the_results": {"warnings": ["The interface has rearranged, moving an atom of Pb in Pb by 1.5 Å. The work includes that, and another search could end elsewhere."]}, "run_times": ["structure search with the learned potential PET-MAD and D3 (83 atoms): 87 s on 16 vCPUs (AMD EPYC).", "r²SCAN+rVV10 relaxation of a slab in our DFT code, 2 runs (35 to 83 atoms): 39 to 145 s each on 16 vCPUs (Intel Xeon).", "r²SCAN+rVV10 single point of a slab in our DFT code, 2 runs (35 to 83 atoms): 24 to 232 s each on 16 vCPUs (AMD EPYC, Intel Xeon).", "r²SCAN+rVV10 relaxation of a slab in our DFT code (48 atoms): 103 s on 16 vCPUs (AMD EPYC).", "r²SCAN+rVV10 single point of a slab in our DFT code (48 atoms): 161 s on 16 vCPUs (Intel Xeon)."]}